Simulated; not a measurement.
{"formula": "CeAuSiH", "space_group": "P-3m1", "property": "Mössbauer parameters", "of": {"nucleus": "197Au"}, "method": {"name": "r²SCAN", "program": "dft", "known_error": "Those of linear gold(I) were 11 to 38% too small, and those of square-planar gold(III) up to 1.9 mm/s off, most of all where the measured one is near zero. These runs use the DFT code's usual PAW data, as the ground state did."}, "notes": ["The hyperfine field rests on the calculated magnetic order, leaves out its orbital and dipolar parts, which can be as large, and isn't given as a value. It has hardly been tested at this nucleus, and may be several times off.", "Spin–orbit coupling is left out, which can move the gradients at and beside Ce and Au. In our tests it moved some heavy elements' by next to nothing, and Bi's in Bi₂Se₃ by over half.", "The gradients are those of the magnetic state, whose order, uneven filling of the orbitals or slight distortion can give a site a gradient or an asymmetry that the structure's symmetry forbids.", "The line was fitted to shifts from −1.47 to +2.45 mm/s, so one outside that range may be further off.", "The remaining notes are on the crystal's structure and ground state.", "r²SCAN leaves the 4f electron of trivalent Ce at the Fermi level, which can make an insulator a metal. A partly filled 4f shell has several states in r²SCAN, and a calculation can end in one that is up to 0.1 eV per atom above the lowest.", "r²SCAN can give a metal moments that are too large, or that the real one lacks, and can choose the wrong order."], "caution": "The crystal's structure or ground state is in some doubt; see the notes after the results.", "values": {"sites": {"Au": {"isomer_shift_mm_per_s": null, "quadrupole_splitting_mm_per_s": 3.47, "Vzz_1e21_V_per_m2": 32.7, "asymmetry": 0.01, "Vzz_axis": "along c (towards a neighbouring H)", "contact_hyperfine_field_T": null}}}, "structure": {"cell": {"a": 4.316, "c": 8.398}, "sites": [["Ce", "1a", 0, 0, 0], ["Ce", "1b", 0, 0, 0.5], ["Au", "2d", "1/3", "2/3", 0.2652], ["Si", "2d", "1/3", "2/3", 0.7501], ["H", "2d", "1/3", "2/3", -0.0503]], "relaxed_in": "r²SCAN", "starting_structure": "a calculated one, made by putting other elements into a structure from the Materials Project or the Crystallography Open Database and relaxing it with the learned potential PET-OMat"}, "ground_state": {"method": "r²SCAN", "program": "dft", "energy_above_hull_meV_per_atom": 0, "magnetic_order": "antiferromagnetic", "kind_of_order_is_decided_in_this_method": false}, "notes_on_the_results": {"notes": ["The parameters are for atoms at rest. Velocities are for the γ ray of 77.3 keV. The splitting has the sign of eQVzz, for the ground level's tabulated quadrupole moment Q of +547 mb (Stone, IAEA, INDC(NDS)-0833, 2021).", "At Au the isomer shift comes out as +4.67 mm/s.", "At Au the calculation gives a contact hyperfine field of size 2.8 T.", "The isomer shift is against a source in Pt, from the density at the nucleus by a straight line that is fitted to the measured shifts of 12 sites. It misses those by nearly a fifth of their range, so the shift isn't given as a value.", "The remaining notes are on the crystal's structure and ground state.", "The magnetic order is undecided, since the lowest states are too close to rank with confidence."]}, "run_times": {"this_property": ["r²SCAN single point with electric field gradients (16 atoms, 720 k-points, spin-polarised): 4.8 min on 16 vCPUs (Intel Xeon).", "r²SCAN single point with electric field gradients on a coarser k-mesh as a check (16 atoms, 320 k-points, spin-polarised): 92 s on 16 vCPUs (Intel Xeon).", "Together these used 1.7 vCPU-hours."]}}